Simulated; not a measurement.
{"formula": "BiOCl", "space_group": "P4/nmm", "property": "the gap in a hybrid whose share of exact exchange follows the crystal's screening", "method": {"name": "a dielectric-dependent hybrid, starting from the crystal as relaxed in r²SCAN+rVV10", "program": "dft", "run_in": "DD-r²SCANH with spin–orbit coupling", "in_general": "DD-r²SCANH is r²SCAN with a share 1/ε∞ of exact exchange at every range. Elements beyond Ni bring spin–orbit coupling, except beside some lanthanides. Zero-point motion, narrowing wide gaps by up to 1 eV, is omitted. Allowing for both, over 39 solids (Riemelmoser et al., 2026, Nat. Commun. 17, 8323) its mean error was 0.1 eV for gaps under 4.5 eV and 0.4 above. HSE06 rivals it only below 2 eV. The DFT code gives the permittivity and the levels, and our own scripts find the band edges among them.", "caveats": ["This hybrid has no fitted number, but its authors chose r²SCAN as its base by agreement with measured band gaps, and this crystal may have been among those compared."]}, "values": {"band_gap_by_DD-r²SCANH_in_eV": 3.76, "excess_of_the_least_direct_gap_over_the_band_gap_by_DD-r²SCANH_in_eV": 0.5, "electronic_permittivity_by_r²SCAN": 5.58}, "structure": {"origin_choice": 2, "cell": {"a": 3.887, "c": 7.377}, "sites": [["Bi", "2c", 0.25, 0.25, 0.17], ["O", "2a", 0.75, 0.25, 0], ["Cl", "2c", 0.25, 0.25, 0.6492]], "relaxed_in": "r²SCAN+rVV10", "starting_structure": "a measured one from the Crystallography Open Database"}, "notes_on_the_results": {"notes": ["The DFT code calculated the crystal as relaxed in r²SCAN+rVV10, with no atom moved, in the dielectric-dependent hybrid DD-r²SCANH, which here is r²SCAN with 17.9% exact exchange at every range.", "That share is the inverse of the electronic permittivity, which by perturbation theory in r²SCAN is 5.58, the mean of the principal values 4.71, 6.02 and 6.02.", "Band gap in DD-r²SCANH, with spin–orbit coupling: 3.76 eV, indirect, from a point near k = (0.41, 0, 0.5) to Z. The least direct gap is 4.26 eV, at Z. Without the coupling the band gap is 4.12 eV. Here k is in the reciprocal axes of the conventional cell."]}, "run_times": {"this_calculation": ["r²SCAN DFPT permittivity and Born charges with their ground state (6 atoms, 72 k-points, 144-point k-mesh for the field's response in a reduced basis): 78 s on 4 vCPUs (AMD EPYC).", "r²SCAN-based global hybrid single point with band energies (6 atoms, 72 k-points, bands at 4 k-points): 12 s on 16 vCPUs (AMD EPYC).", "r²SCAN+SOC single point with band energies (6 atoms, 75 k-points, with a search for the band edges over many further k-points): 16 s on 16 vCPUs (AMD EPYC).", "r²SCAN-based global hybrid+SOC single point with band energies (6 atoms, 72 k-points, bands at 2 k-points): 43 s on 16 vCPUs (AMD EPYC).", "Together these used 24 vCPU-minutes."]}}